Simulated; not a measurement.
{"formula": "Sc3AgAu2", "space_group": "P4/mmm", "property": "plasma frequency and Fermi velocity", "method": {"name": "r²SCAN", "program": "The DFT code and BoltzTraP2 26.3.1", "known_error": "In our tests on 28 metals, its plasma frequencies missed the measured ones by 13% in the median and were mostly too high, most of all in the magnets Fe and FeSn, at 1.7 and 2.6 times the measured."}, "notes": ["BoltzTraP2 interpolated the bands from 424 irreducible k-points. The sums over the Fermi surface are at 300 K, without spin–orbit coupling. The plasma frequency is Drude's, unscreened. All electrons are taken to have one mean free path λ, which isn't calculated. Correlations that make electrons heavier are left out."], "values": {"plasma_frequency_eV": 5.38, "rms_fermi_velocity_1e5_m_per_s": 5.94, "resistivity_times_mean_free_path_1e-16_ohm_m2": 10.5, "lowest_plasma_frequency_eV": 4.97, "highest_plasma_frequency_eV": 5.57, "resistivity_times_mean_free_path_along_best_axis_1e-16_ohm_m2": 9.59, "resistivity_times_mean_free_path_along_worst_axis_1e-16_ohm_m2": 12.9}, "structure": {"cell": {"a": 3.401, "c": 10.134}, "sites": [["Sc", "1a", 0, 0, 0], ["Sc", "2g", 0, 0, 0.3295], ["Ag", "1d", 0.5, 0.5, 0.5], ["Au", "2h", 0.5, 0.5, 0.1668]], "relaxed_in": "r²SCAN", "starting_structure": "a calculated one from the Alexandria database"}, "ground_state": {"method": "r²SCAN", "program": "dft", "energy_above_hull_meV_per_atom": 16, "magnetic_order": "none"}, "notes_on_the_results": {"notes": ["The plasma frequency is 5.57 eV in the ab plane and 4.97 along c, with a root mean square of 5.38. On their own k-mesh, these sums have 0.61 states per eV and atom at the Fermi level.", "The resistivity times λ is 9.59 × 10⁻¹⁶ Ω m² in the ab plane and 12.9 along c, with a harmonic mean of 10.5."]}, "run_times": {"this_property": ["r²SCAN single point with band energies, 2 runs (6 atoms, 384 k-points): 9 s (bands at 72 k-points) and 14 s (bands at 180 k-points) on 4 vCPUs (AMD EPYC).", "r²SCAN single point with band energies, 3 runs (6 atoms, 384 k-points): from 8 s (bands at 424 k-points) to 9 s (bands at 320 k-points) on 16 vCPUs (AMD EPYC), summing to 26 s.", "BoltzTraP2, band interpolation and Boltzmann transport, 3 runs (6 atoms, 6 bands): from 10 s (72 irreducible k-points) to 14 s (424 irreducible k-points) on 4 vCPUs (AMD EPYC), summing to 36 s.", "Together these used 11 vCPU-minutes."]}}